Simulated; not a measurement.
{"formula": "La2MnIr4Ge3", "space_group": "P-4m2", "property": "magnetic ground state among collinear orders", "method": {"name": "r²SCAN", "program": "dft", "known_error": "On metals of V to Ni other than oxides and halides in our tests, it told rightly whether a magnet has a net moment or is an antiferromagnet in 82 of 96, made strong magnets' net moments 14% too large on average, and gave moments to 13 of 22 that have no magnetic order. Its competing phases and elements may have used any of our builds. Put on one zero, their energies agreed within 0.13 meV per atom in nine of ten, but about one magnetic run in fifty ended in another state."}, "notes": ["The moments are spins alone, and a site's is that within a sphere whose radius is about 0.4 of its atom's shortest bond.", "The values with spin–orbit coupling rest on a further run, with no atom moved and the spins started along c. All the others leave it out.", "Plain r²SCAN's moments in the antiferromagnetic metals that we tested were about right where the measured ones are large, but 1 to 2 μB too high where those are about 2 μB or less. Plain r²SCAN also gives moments, small or large, to many metals that have no magnetic order."], "caution": "Some of these results are doubtful; see the notes after them.", "values": {"magnetic_order": "antiferromagnetic", "kind_of_order_is_decided_in_this_method": true, "net_moment_μB_per_formula_unit": 0.0, "site_moments_μB": {"Mn": [3.65, -3.65]}, "with_spin_orbit": {"sizes_of_spin_moments_μB": {"Mn": 3.62}}, "without_it_on_the_same_k_points": {"sizes_of_spin_moments_μB": {"Mn": 3.65}}, "list_of_orders": [{"order": "the ground state's order (spins opposed in all of the Mn–Mn pairs at 4.21 Å and all at 10.56 Å)", "energy_meV_per_magnetic_atom": -128}, {"order": "spins opposed in all of the Mn–Mn pairs at 4.21 Å and half at 10.56 Å", "energy_meV_per_magnetic_atom": -118}, {"order": "spins opposed in all of the Mn–Mn pairs at 4.21 Å and none at 10.56 Å", "energy_meV_per_magnetic_atom": -113}, {"order": "spins opposed in half of the Mn–Mn pairs at 4.21 Å and none at 10.56 Å", "energy_meV_per_magnetic_atom": -28}, {"order": "parallel spins", "energy_meV_per_magnetic_atom": 0}]}, "structure": {"cell": {"a": 4.231, "c": 10.432}, "sites": [["La", "2g", 0, 0.5, 0.2502], ["Mn", "1a", 0, 0, 0], ["Ir", "1c", 0.5, 0.5, 0.5], ["Ir", "1d", 0, 0, 0.5], ["Ir", "2g", 0, 0.5, 0.8675], ["Ge", "1b", 0.5, 0.5, 0], ["Ge", "2g", 0, 0.5, 0.6279]], "relaxed_in": "r²SCAN", "starting_structure": "a calculated one from the Alexandria database"}, "ground_state": {"method": "r²SCAN", "program": "dft", "energy_above_hull_meV_per_atom": 0}, "notes_on_the_results": {"notes": ["By their coarse meshes of k-points, the list's energies can be several meV off.", "Spins are opposed in all of the Mn–Mn pairs at 4.23 Å and in none at 5.98 Å. The spins form alternating (111) layers, 2.9 Å apart.", "This is the lowest state found from seven collinear starts. The list's distances and energies, per Mn, are from rougher runs with fewer k-points, on the structure relaxed from parallel spins. With the two compared states relaxed and with the full k-points, this state lies 165 meV per Mn below parallel spins. The list leaves out further states, from −27 up."]}}